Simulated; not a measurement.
{"formula": "AgMn2InSe4", "space_group": "I-42m", "property": "altermagnetism and spin splitting", "method": {"name": "r²SCAN+rVV10", "program": "dft", "known_error": "Its classing of a given order agreed with a second analysis for all 137 antiferromagnets in our tests, and r²SCAN overstated the largest splitting by 40% in the one metal that we set against photoemission (Yang et al., arXiv:2405.12575)."}, "notes": ["A mean splitting is over a k-mesh with points where symmetry allows no splitting, which in our tests made it typically 5% too low, and can hide most of a small one.", "The remaining notes are on the crystal's structure and ground state.", "Without a U, the gap in r²SCAN+rVV10 of a compound with moments on an open d shell can be several times too narrow.", "r²SCAN+rVV10 can choose the wrong magnetic order, or give one to a crystal that really has none."], "structure": {"cell": {"a": 5.967, "c": 11.672}, "sites": [["Ag", "2a", 0, 0, 0], ["Mn", "4d", 0, 0.5, 0.25], ["In", "2b", 0, 0, 0.5], ["Se", "8i", 0.2469, 0.2469, 0.368]], "relaxed_in": "r²SCAN+rVV10", "starting_structure": "a guess, made by putting other elements into another crystal's structure, and relaxing or resizing it with learned potentials"}, "values": {"is_altermagnet": true, "largest_spin_moment_within_a_sphere_μB": 4.23, "wave_type": "g", "mean_splitting_in_the_top_1_eV_of_filled_states_eV": 0.03, "mean_splitting_in_the_bottom_1_eV_of_empty_states_eV": 0.003, "largest_splitting_in_those_filled_states_eV": 0.262, "is_clearly_below_other_sorts_of_order": true, "best_other_order_less_best_altermagnet_meV_per_magnetic_atom": 6.2}, "ground_state": {"method": "r²SCAN+rVV10", "program": "dft", "energy_above_hull_meV_per_atom": 13, "magnetic_order": "antiferromagnetic"}, "notes_on_the_results": {"notes": ["In the calculated order, spins are opposed in all of the Mn–Mn pairs at 4.22 Å and in all at 5.84 Å. The real crystal's pattern can be another.", "It is an altermagnet, of g-wave type. No translation or inversion takes one spin's atoms to the other's, but a twofold rotation does. So the two spins' bands are split, with a sign that changes across four surfaces through Γ. Of the orders that were searched, the best that isn't an altermagnet lies 6.2 meV per Mn higher. That compares the best order of each sort on the structure and k-points of the search's rougher runs, and so leaves out what each gains by relaxing. An order that alternates from cell to cell is no altermagnet. For each of the 3 distinct ways to double the cell, the one that is most like this order was also run, with no atom moved from this order's own relaxed structure. The lowest of those, which alternates across the (001) planes, lies 7.1 meV per Mn higher. The energy that is given for the best other order counts the lowest of the doubled cells too.", "The splittings leave out spin–orbit coupling, and are between each band and the same band of the other spin at its k-point. The largest splitting found in the top 1 eV of the filled states is 0.26 eV, between −0.87 and −0.61 eV from the valence top, at a point near k = (0.43, 0.14, 0). Bands are paired in order of energy, which understates a splitting where they cross. Here k is in the reciprocal axes of the conventional cell."]}, "run_times": {"this_property": ["r²SCAN+rVV10 single point, 2 runs (spin-polarised): 31 s (8 atoms, 128 k-points) and 71 s (16 atoms, 64 k-points) on 4 vCPUs (AMD EPYC).", "r²SCAN+rVV10 single point, 2 runs (16 atoms, 64 k-points, spin-polarised): 23 to 25 s each on 16 vCPUs (AMD EPYC).", "Together these used 20 vCPU-minutes."]}}